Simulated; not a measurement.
{"material": "amorphous Si₇₀Al₂₀Ca₁₀ oxynitride with 42% N", "family": "silicate glasses and oxynitrides", "design": {"base": "Si", "second": "Ca", "second_percent": 10, "third": "Al", "third_percent": 20, "fourth": null, "fourth_percent": 0, "nitrogen": 42}, "nominal_atomic_percent": {"Al": 8.04, "Ca": 4.02, "N": 25.12, "O": 34.68, "Si": 28.14}, "method": "One cell of this glass, which learned potentials quenched from the melt and DFT then relaxed. One cell's values scatter about the glass's. Springs kept the hot anions from pairing. So fast a quench leaves more disorder than a real glass has, and the composition may really crystallise or unmix. VASP then calculated the cells in r²SCAN+rVV10 at one k-point, without spin. A cell counts as relaxed if no force is over 0.15 eV/Å. A learned potential proposes how the ions follow a strain or a field, and directions in which it slides are pinned. That can leave one cell's modulus a fifth too high. The moduli are Voigt's averages, an upper bound. Neighbours are counted within 1.32 times the cation's usual distance to its three nearest anions, and their means are over the cations. The mean bond length averages each kind of bond's median. The formation energy is from the elements' crystals and molecules, whose runs had their own cutoff and k-meshes, with no correction. The electrons' responses are plain r²SCAN's. The spectrum is of independent electrons on a finer mesh, with the empty bands raised by HSE06's shift. Tauc's line is fitted where α is 30,000 to 200,000 per cm, and no gap is given where it ends well below the cells' lowest transitions. The index is at 633 nm, from ε∞ in a finite field, with that spectrum's dispersion.", "check_against_measurements": {"summary": "Against measurements on dense films and bulk glasses of oxides and oxynitrides, this method's mean error, and its root-mean-square error in a change, were: density 1% low and 5% (45 cases); Young's modulus 18% low and 21% (29 cases); index 1% high and 3% (34 cases); dielectric constant κ 3% low and 37% (76 cases); Tauc gap 13% low and 23% (31 cases, and 1 with no value). Over amorphous materials of all sorts, they were 1% high and 2% for 50 bond lengths, and 1% high and 13% for 53 coordination numbers. No formation energy or thermal conductivity was compared.", "properties": {"density": {"bar": "met", "least_change_taken_as_resolved": "12%"}, "Young's modulus": {"bar": "missed, with an error in a change of 21% (23% among films), against a bar of 11% and 64% for predicting no change", "least_change_taken_as_resolved": "26%"}, "refractive index": {"bar": "missed, with an error in a change of 4.1% among films, against a bar of 3.5% and 19% for predicting no change", "least_change_taken_as_resolved": "7%"}, "dielectric constant κ": {"bar": "missed, with an error in a change of 37% (45% among films), against a bar of 15% and 90% for predicting no change", "least_change_taken_as_resolved": "45%"}, "Tauc gap": {"bar": "missed, with an error in a change of 23%, against a bar of 9% and 39% for predicting no change", "least_change_taken_as_resolved": "26%"}, "mean bond length": {"bar": "missed, with an error in a change of 2.7% among films, against a bar of 2% and 22% for predicting no change", "least_change_taken_as_resolved": "4%"}, "mean coordination number": {"bar": "missed, with an error in a change of 13% (15% among films), against a bar of 10% and 69% for predicting no change", "least_change_taken_as_resolved": "17%"}}}, "atoms_in_the_cell": {"Al": 8, "Ca": 4, "N": 24, "O": 34, "Si": 27}, "density_g_per_cm3": 2.856, "youngs_modulus_gpa": 145.27, "mean_coordination": 4.256, "mean_bond_length_angstrom": 1.822, "formation_energy_ev_per_atom": -2.23, "static_dielectric_constant": 8.004, "refractive_index": 1.767, "tauc_gap_ev": 5.296, "bulk_modulus_gpa": 109.482, "shear_modulus_gpa": 56.797, "electronic_dielectric_constant": 3.061, "hse06_gap_between_levels_at_gamma_ev": 4.467, "failures": [], "structure_from_the_learned_potential": {"cubic_cell_side_angstrom": 10.549, "positions_angstrom": {"Al": [[3.574, 9.554, 3.354], [5.411, 1.022, 1.845], [10.09, 8.837, 3.538], [10.298, 1.927, 0.56], [8.195, 5.961, 3.788], [10.196, 3.474, 8.669], [3.706, 1.729, 4.318], [7.577, 2.221, 10.136]], "Ca": [[0.882, 10.051, 9.469], [6.979, 10.205, 4.549], [0.98, 0.339, 6.047], [3.493, 5.413, 7.771]], "N": [[1.893, 5.642, 9.337], [8.843, 3.445, 7.229], [3.702, 2.114, 9.353], [10.445, 4.158, 0.14], [3.78, 6.003, 3.293], [4.074, 6.86, 5.983], [1.376, 6.297, 1.435], [9.039, 6.421, 1.06], [2.533, 3.807, 0.809], [3.049, 3.262, 3.556], [6.745, 0.898, 0.598], [10.403, 8.664, 1.797], [5.579, 1.626, 3.689], [5.35, 4.556, 9.33], [6.527, 6.345, 0.041], [7.27, 9.548, 8.725], [5.111, 4.371, 1.718], [5.243, 9.275, 10.016], [6.579, 2.265, 8.553], [10.484, 8.67, 5.327], [6.774, 6.488, 2.681], [7.658, 8.87, 0.998], [7.629, 3.864, 0.529], [8.781, 6.04, 5.654]], "O": [[1.29, 3.069, 8.098], [6.469, 2.775, 5.964], [2.536, 9.015, 5.935], [7.505, 5.755, 7.965], [4.822, 9.152, 4.568], [9.931, 10.08, 7.743], [0.082, 7.596, 9.807], [5.439, 7.211, 8.294], [4.046, 3.13, 7.296], [2.413, 2.164, 5.713], [9.301, 2.175, 9.594], [8.19, 2.645, 4.079], [4.557, 9.931, 1.89], [0.317, 3.366, 4.525], [2.567, 9.391, 0.047], [3.988, 7.423, 1.066], [7.997, 8.777, 6.302], [8.934, 10.198, 3.156], [10.064, 5.439, 8.104], [9.161, 4.647, 2.844], [1.129, 7.36, 7.38], [2.45, 8.335, 2.93], [2.512, 4.739, 5.63], [10.078, 2.276, 2.249], [4.938, 9.355, 7.108], [8.687, 7.721, 3.902], [3.92, 1.959, 1.434], [1.396, 1.467, 0.134], [7.911, 0.778, 6.64], [2.755, 0.368, 3.93], [6.189, 4.488, 4.121], [1.61, 6.772, 4.76], [2.185, 0.632, 7.786], [9.599, 0.26, 0.5]], "Si": [[9.055, 4.711, 0.978], [6.573, 2.885, 4.357], [5.032, 2.953, 8.65], [1.941, 3.451, 4.811], [1.458, 4.972, 0.268], [2.654, 2.167, 7.879], [9.078, 9.735, 1.548], [3.633, 3.577, 2.04], [5.443, 5.485, 2.98], [9.011, 7.732, 5.538], [1.335, 7.902, 5.87], [2.796, 2.23, 0.173], [2.824, 6.987, 2.132], [0.67, 6.52, 8.693], [3.982, 8.989, 0.528], [8.38, 9.959, 7.496], [8.732, 5.13, 7.106], [4.154, 8.52, 5.934], [9.619, 3.156, 3.463], [6.12, 4.686, 0.386], [7.459, 7.153, 1.204], [7.52, 2.35, 7.141], [6.799, 9.896, 10.419], [0.009, 7.266, 0.917], [5.685, 8.839, 8.452], [3.109, 6.097, 4.874], [6.286, 6.008, 8.956]]}}, "structure_relaxed_by_dft": {"cubic_cell_side_angstrom": 10.541, "positions_angstrom": {"Al": [[3.575, 9.549, 3.349], [5.411, 1.018, 1.844], [10.06, 8.827, 3.534], [10.299, 1.939, 0.555], [8.151, 5.938, 3.8], [10.192, 3.478, 8.662], [3.705, 1.73, 4.317], [7.581, 2.216, 10.128]], "Ca": [[0.891, 10.054, 9.453], [6.981, 10.196, 4.549], [0.996, 0.346, 6.015], [3.487, 5.413, 7.774]], "N": [[1.877, 5.628, 9.326], [8.843, 3.436, 7.223], [3.699, 2.096, 9.334], [10.438, 4.134, 0.147], [3.774, 5.992, 3.294], [4.068, 6.856, 5.986], [1.376, 6.289, 1.433], [9.039, 6.413, 1.056], [2.539, 3.795, 0.796], [3.038, 3.258, 3.553], [6.743, 0.904, 0.601], [10.393, 8.669, 1.795], [5.57, 1.638, 3.682], [5.338, 4.548, 9.328], [6.529, 6.335, 0.038], [7.266, 9.549, 8.716], [5.108, 4.37, 1.722], [5.24, 9.269, 10.01], [6.575, 2.255, 8.55], [10.468, 8.663, 5.321], [6.766, 6.492, 2.669], [7.659, 8.864, 0.99], [7.627, 3.856, 0.536], [8.771, 6.023, 5.652]], "O": [[1.287, 3.07, 8.081], [6.461, 2.791, 5.967], [2.538, 9.008, 5.928], [7.479, 5.736, 7.95], [4.828, 9.146, 4.56], [9.932, 10.075, 7.729], [0.083, 7.598, 9.798], [5.432, 7.21, 8.288], [4.043, 3.14, 7.291], [2.418, 2.167, 5.719], [9.295, 2.179, 9.579], [8.19, 2.621, 4.093], [4.562, 9.918, 1.891], [0.313, 3.361, 4.534], [2.562, 9.384, 0.055], [3.987, 7.41, 1.062], [7.993, 8.772, 6.3], [8.91, 10.194, 3.156], [10.038, 5.446, 8.113], [9.139, 4.639, 2.851], [1.117, 7.359, 7.37], [2.457, 8.329, 2.928], [2.51, 4.738, 5.637], [10.079, 2.275, 2.252], [4.937, 9.354, 7.101], [8.667, 7.706, 3.902], [3.93, 1.959, 1.431], [1.398, 1.46, 0.133], [7.898, 0.778, 6.63], [2.752, 0.369, 3.933], [6.233, 4.5, 4.112], [1.605, 6.765, 4.754], [2.182, 0.625, 7.769], [9.588, 0.273, 0.495]], "Si": [[9.051, 4.705, 0.981], [6.572, 2.882, 4.359], [5.029, 2.942, 8.641], [1.94, 3.454, 4.813], [1.456, 4.96, 0.267], [2.651, 2.165, 7.854], [9.07, 9.739, 1.542], [3.628, 3.577, 2.038], [5.44, 5.492, 2.976], [9.003, 7.716, 5.536], [1.326, 7.902, 5.86], [2.804, 2.214, 0.169], [2.821, 6.976, 2.132], [0.663, 6.52, 8.685], [3.983, 8.98, 0.534], [8.377, 9.957, 7.488], [8.717, 5.116, 7.104], [4.155, 8.515, 5.927], [9.609, 3.148, 3.47], [6.121, 4.682, 0.392], [7.46, 7.15, 1.2], [7.514, 2.35, 7.139], [6.797, 9.894, 10.414], [0.011, 7.268, 0.922], [5.684, 8.839, 8.447], [3.107, 6.093, 4.876], [6.27, 6.002, 8.952]]}}, "run_times": ["melt and quench on the learned potential PET-MAD-S 1.6 (with VASP's single points, to correct its pressure), 6 runs (97 to 102 atoms): 2,537 to 7,152 s each on 4 vCPUs (AMD EPYC, Intel Xeon).", "r²SCAN+rVV10 relaxation in VASP, 6 runs (97 to 102 atoms): 349 to 483 s each on 16 vCPUs (AMD EPYC).", "r²SCAN response to a field in VASP, 4 runs (97 to 102 atoms): 695 to 1,703 s each on 16 vCPUs (AMD EPYC, Intel Xeon).", "r²SCAN+rVV10 force constants in VASP, 4 runs (97 to 102 atoms): 435 to 703 s each on 16 vCPUs (AMD EPYC, Intel Xeon).", "r²SCAN+rVV10 elastic constants in VASP, 6 runs (97 to 102 atoms): 595 to 1,030 s each on 16 vCPUs (AMD EPYC, Intel Xeon).", "HSE06 levels in VASP, 4 runs (97 to 102 atoms): 101 to 193 s each on 16 vCPUs (AMD EPYC, Intel Xeon).", "r²SCAN optical spectrum in VASP, 4 runs (97 to 102 atoms): 347 to 599 s each on 16 vCPUs (AMD EPYC, Intel Xeon)."]}